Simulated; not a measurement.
{"formula": "MgCu8Ga3", "space_group": "P3m1", "property": "plasma frequency and Fermi velocity", "method": {"name": "r²SCAN", "program": "The DFT code and BoltzTraP2 26.3.1", "known_error": "In our tests on 28 metals, its plasma frequencies missed the measured ones by 13% in the median and were mostly too high, most of all in the magnets Fe and FeSn, at 1.7 and 2.6 times the measured."}, "notes": ["BoltzTraP2 interpolated the bands from 2555 irreducible k-points. The sums over the Fermi surface are at 300 K, without spin–orbit coupling. The plasma frequency is Drude's, unscreened. All electrons are taken to have one mean free path λ, which isn't calculated. Correlations that make electrons heavier are left out."], "values": {"plasma_frequency_eV": 4.99, "rms_fermi_velocity_1e5_m_per_s": 6.85, "resistivity_times_mean_free_path_1e-16_ohm_m2": 14.9, "lowest_plasma_frequency_eV": 3.94, "highest_plasma_frequency_eV": 5.44, "resistivity_times_mean_free_path_along_best_axis_1e-16_ohm_m2": 13.3, "resistivity_times_mean_free_path_along_worst_axis_1e-16_ohm_m2": 19.6}, "structure": {"cell": {"a": 4.898, "c": 7.62}, "sites": [["Mg", "1a", 0, 0, 0], ["Cu", "1b", "1/3", "2/3", 0.0655], ["Cu", "1b", "1/3", "2/3", 0.5654], ["Cu", "3d", 0.1626, 0.8374, 0.3177], ["Cu", "3d", 0.5039, 0.4961, 0.812], ["Ga", "1a", 0, 0, 0.6208], ["Ga", "1c", "2/3", "1/3", 0.1232], ["Ga", "1c", "2/3", "1/3", 0.5036]], "relaxed_in": "r²SCAN", "starting_structure": "a calculated one from the Alexandria database"}, "ground_state": {"method": "r²SCAN", "program": "dft", "energy_above_hull_meV_per_atom": 118, "magnetic_order": "none"}, "notes_on_the_results": {"notes": ["The plasma frequency is 5.44 eV in the ab plane and 3.94 along c, with a root mean square of 4.99. On their own k-mesh, these sums have 0.27 states per eV and atom at the Fermi level.", "The resistivity times λ is 13.3 × 10⁻¹⁶ Ω m² in the ab plane and 19.6 along c, with a harmonic mean of 14.9."]}, "run_times": {"this_property": ["r²SCAN single point with band energies (12 atoms, 320 k-points, bands at 54 k-points): 48 s on 4 vCPUs (Intel Xeon).", "r²SCAN single point with band energies, 11 runs (12 atoms, 320 k-points): from 22 s (bands at 173 k-points) to 1.8 min (bands at 851 k-points) on 16 vCPUs (Intel Xeon), summing to 10 min.", "BoltzTraP2, band interpolation and Boltzmann transport, 5 runs (12 atoms): from 12 s (5 bands, 54 irreducible k-points) to 63 s (6 bands, 2,555 irreducible k-points) on 4 vCPUs (Intel Xeon), summing to 2.2 min.", "Together these used 3.0 vCPU-hours."]}}